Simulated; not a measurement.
{"formula": "HfCoSn", "space_group": "P-62m", "property": "orbital make-up of the electronic states", "method": {"name": "r²SCAN, with Löwdin's projections of the states", "program": "our DFT code", "known_error": "In our tests on 61 crystals, our DFT code and VASP agreed within 0.05 eV on a centre and 1 point on a share nine times in ten, but another choice of orbitals often changes a share by 10 to 60% of itself, and typically moves a centre by 0.1 eV, or by 0.3 for an early metal's d and 0.7 for a metal's p."}, "notes": ["Our DFT code projects the states on free atoms' orbitals, made orthogonal by Löwdin's method, and our own script averages over energy, so counts and shares are approximate.", "A shell's centre is the mean energy of the middle 80% of its filled states, over all its element's atoms, and its marks are the means around their 10% and 90% points. Its count includes its share of the bonds, so a formally empty shell has one too.", "Energies are from the Fermi level, and states are counted down to −12 eV, or −17 for Hf 5d, Sn 5s and Sn 5p. A shell may have gaps between its marks, so its centre is a mean and needn't be a level. Weight in a distant band can pull a mark far out, and the centre too.", "Densities of states are of both spins, and are converged to about 5%, except beside narrow peaks and in dips. Those at the Fermi level are averaged over about 0.1 eV, so beside a steep edge they take in its tail.", "The rest of the states lies in shells that aren't named, such as most elements' outer s, or in no orbital, as between the atoms. Most metals' empty p shells aren't projected on, so their neighbours' counts and shares take in part of that weight.", "These states are calculated without spin–orbit coupling, which would split Hf 5d and Sn 5p.", "The remaining notes are on the crystal's structure and ground state.", "r²SCAN puts the magnetic metals Cr, Fe and Co too low in energy beside many of their compounds, so one that has been made can seem unstable, most of all where that element is among its competing phases.", "r²SCAN can give a metal moments that are too large, or that the real one lacks, and can choose the wrong order."], "values": {"filled_shells": {"Hf 5d": {"electrons_per_atom": 3.2, "centre_eV": -2.66, "lower_mark_eV": -6.4, "upper_mark_eV": -0.8}, "Co 3d": {"electrons_per_atom": 7.9, "centre_eV": -2.11, "lower_mark_eV": -3.5, "upper_mark_eV": -1.0}, "Sn 5s": {"electrons_per_atom": 1.3, "centre_eV": -8.59, "lower_mark_eV": -10.6, "upper_mark_eV": -4.4}, "Sn 5p": {"electrons_per_atom": 3.0, "centre_eV": -3.77, "lower_mark_eV": -6.9, "upper_mark_eV": -1.2}}, "states_at_the_fermi_level_per_eV_per_atom": 0.21, "mean_states_per_eV_per_atom_in_ranges_from_the_fermi_level": {"−1.5 to 0 eV": 0.7, "−0.3 to 0 eV": 0.22, "0 to 0.3 eV": 0.17, "0 to 1.5 eV": 0.68}, "shares_at_the_fermi_level_percent": {"Hf 5d": 43, "Co 3d": 28, "Sn 5p": 21, "Sn 5s": 1, "the rest": 7}, "states_at_the_fermi_level_per_eV_per_atom_of_its_element": {"Hf 5d": 0.27, "Co 3d": 0.17, "Sn 5s": 0.006, "Sn 5p": 0.13}}, "structure": {"cell": {"a": 7.11, "c": 3.543}, "sites": [["Hf", "3f", 0.3942, 0, 0], ["Co", "1a", 0, 0, 0], ["Co", "2d", "1/3", "2/3", 0.5], ["Sn", "3g", 0.7349, 0, 0.5]], "relaxed_in": "r²SCAN", "starting_structure": "a calculated one from the Alexandria database"}, "ground_state": {"method": "r²SCAN", "program": "our DFT code", "energy_above_hull_meV_per_atom": 13, "magnetic_order": "antiferromagnetic"}, "notes_on_the_results": {"notes": ["Within 1.5 eV of the Fermi level the density of states, per eV and atom and averaged over about 0.1 eV, is highest (1.55) at the lower end of that range. Within 1.5 eV of the Fermi level it is lowest (0.16) at +0.20 eV."]}, "run_times": {"this_property": ["Our DFT code, r²SCAN single point with density of states (9 atoms, 360 k-points, 2,299-point k-mesh for the density of states, spin-polarised): 2.5 min on 16 vCPUs (Intel Xeon)."]}}